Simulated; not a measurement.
{"formula": "PbTiO4", "space_group": "I4_1md", "property": "dielectric response", "method": {"name": "r²SCAN perturbation theory, at 0 K", "program": "dft", "known_error": "In our tests of r²SCAN on salts of Pb or Bi, without spin–orbit coupling, no electronic permittivity under 10 was compared with a measurement."}, "notes": ["r²SCAN can greatly overstate the polar distortion of a salt of Pb or Bi, and the frequencies and the static permittivity may then be well off.", "The indices and the reflectance, at normal incidence, hold well below the gap and above the vibrations, and the polarisability is by Clausius and Mossotti's relation. A single permittivity is a mean over directions, and the single index and the reflectance follow from the mean electronic permittivity. The principal indices are listed lowest first, and the birefringence is their spread.", "Tensors have x along a and y in the plane of a and b, and a Born tensor is that of the atom at its site's listed position, with a row for each direction of the field. An element's sites are numbered in the structure's order.", "The listed frequencies are harmonic, at Γ and transverse, with each degenerate set given once, and a negative one is imaginary. Stability away from Γ wasn't calculated.", "The remaining notes are on the crystal's structure and ground state.", "The gap in r²SCAN is typically 20 to 30% too narrow, by our tests."], "caution": "Some of these results are doubtful; see the notes after them.", "structure": {"cell": {"a": 6.745, "c": 6.41}, "sites": [["Pb", "4a", 0, 0, 0], ["Ti", "4a", 0, 0, 0.4947], ["O", "8b", 0, 0.3021, 0.5214], ["O", "8b", 0, 0.3105, 0.9758]], "relaxed_in": "r²SCAN", "starting_structure": "a calculated one from the Alexandria database"}, "values": {"static_permittivity": null, "electronic_permittivity": 6.63, "ionic_permittivity": null, "refractive_index": 2.57, "principal_refractive_indices": [2.49, 2.49, 2.737], "birefringence": 0.247, "reflectance_below_the_gap": 0.194, "electronic_polarisability_Å3_per_formula_unit": 11.4, "static_permittivity_tensor": null, "electronic_permittivity_tensor": [[6.2, 0, 0], [0, 6.2, 0], [0, 0, 7.49]], "born_charges_e": [{"site": "Pb", "mean": 4.82, "tensor": [[3.62, 0, 0], [0, 5.26, 0], [0, 0, 5.6]]}, {"site": "Ti", "mean": 6.57, "tensor": [[5.72, 0, 0], [0, 6.62, 0], [0, 0, 7.37]]}, {"site": "O1", "mean": -2.97, "tensor": [[-1.32, 0, 0], [0, -4.34, -0.81], [0, -0.81, -3.27]]}, {"site": "O2", "mean": -2.72, "tensor": [[-1.4, 0, 0], [0, -3.56, 0.88], [0, 0.85, -3.22]]}], "infrared_active_frequencies_cm-1": [-16, 83, 183, 198, 276, 304, 346, 380, 426, 442, 460, 524, 550, 651], "permittivity_that_each_adds": null, "other_optical_frequencies_cm-1": [102, 116, 233, 239, 343, 371, 405, 450, 637, 726], "highest_polar_longitudinal_frequency_cm-1": 716}, "ground_state": {"method": "r²SCAN", "program": "dft", "energy_above_hull_meV_per_atom": 75, "magnetic_order": "none"}, "notes_on_the_results": {"notes": ["The static permittivity is too unsure to count as a result. A polar vibration, at 16i cm⁻¹, is too near zero to tell whether the crystal would distort, since for such a vibration a real frequency under 35 cm⁻¹ can't be told from an imaginary one. From the electrons and the real vibrations alone, the static permittivity would be 65.8 in the plane of a and b and 36.3 along c, with a mean of 56.0. That leaves out a polar vibration that came out imaginary or at zero, so a real crystal's value may be far higher for a field along that vibration's dipole.", "The lowest optical vibration's kinetic energy is 67% Ti, 18% O and 14% Pb, and the highest one's 100% O.", "By site, the lowest vibration's kinetic energy is 67% Ti, 14% Pb and 13% O1."]}, "run_times": {"this_property": ["r²SCAN DFPT Γ-point phonons, permittivity and Born charges with their ground state (12 atoms, 5×5×5 k-mesh, further k-points of its own for the field's response): 38 s on 16 vCPUs (AMD EPYC).", "r²SCAN DFPT Γ-point phonons with their ground state (12 atoms, 8×8×8 k-mesh): 85 s on 16 vCPUs (AMD EPYC).", "Together these used 33 vCPU-minutes."]}}